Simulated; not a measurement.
{"formula": "KLiSeCl6", "space_group": "P312", "property": "effective masses", "method": {"name": "r²SCAN+rVV10 without spin–orbit coupling or phonons, as the bare bands' conductivity masses, averaged over each edge's carriers at 300 K", "program": "The DFT code and BoltzTraP2 26.3.1", "known_error": "We have no test on bands as narrow as its holes', whose masses depend strongly on the functional, and whose real carriers often hop as small polarons, while in our tests the electrons' masses of 12 semiconductors were 8% off HSE06's."}, "notes": ["A carrier's mass is the harmonic mean over directions.", "The distance to the next band is the least at one k-point, among the states within 0.1 eV of the edge.", "Coordinates of k are in the reciprocal axes of the conventional cell.", "The remaining notes are on the crystal's structure and ground state.", "The gap of a halide in r²SCAN+rVV10 is typically 25 to 35% too narrow, by our tests."], "structure": {"cell": {"a": 6.411, "c": 6.743}, "sites": [["K", "1a", 0, 0, 0], ["Li", "1d", "1/3", "2/3", 0.5], ["Se", "1f", "2/3", "1/3", 0.5], ["Cl", "6l", 0.3743, 0.0127, 0.7075]], "relaxed_in": "r²SCAN+rVV10", "starting_structure": "a calculated one from the Alexandria database"}, "values": {"electron_mass_mₑ": 2.7, "electron_masses_by_direction_mₑ": {"in the ab plane": 3.7, "along c": 1.7}, "electron_density_of_states_mass_mₑ": 4.9, "effective_density_of_conduction_states_at_300_K_per_cm3": 2.7e+20, "conduction_bottom_at": "near k = (0.31, 0.31, 0.22)", "distance_to_the_next_conduction_band_eV": 0.13, "hole_mass_mₑ": 20, "hole_masses_by_direction_mₑ": {"in the ab plane": 19, "along c": 24}, "hole_density_of_states_mass_mₑ": 25, "effective_density_of_valence_states_at_300_K_per_cm3": 3.1e+21, "valence_top_at": "near k = (0.19, 0.14, 0.44)", "distance_to_the_next_valence_band_eV": 0.23}, "ground_state": {"method": "r²SCAN+rVV10", "program": "dft", "energy_above_hull_meV_per_atom": 51, "magnetic_order": "none"}, "run_times": {"this_property": ["r²SCAN+rVV10 single point with band energies, 3 runs (9 atoms, 4×4×4 k-mesh): from 11 s (bands at 2 k-points) to 16 s (bands at 26 k-points) on 4 vCPUs (Intel Xeon), summing to 42 s.", "r²SCAN+rVV10 single point with band energies, 3 runs (9 atoms, 4×4×4 k-mesh): from 11 s (bands at 242 k-points) to 18 s (bands at 320 k-points) on 16 vCPUs (Intel Xeon), summing to 47 s.", "BoltzTraP2, band interpolation and Boltzmann transport (9 atoms, 8 bands, 272 irreducible k-points): 5 s on 4 vCPUs (Intel Xeon).", "Together these used 16 vCPU-minutes."]}}